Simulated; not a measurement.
{"formula": "Ce4IrBr5", "space_group": "C2/m", "property": "relaxed structure and formation energy", "method": {"name": "r²SCAN+U (U = 1 eV on Ce)", "program": "dft", "known_error": "On oxides and halides of Ce and uranium in our tests, it missed measured formation enthalpies by 0.04 eV per atom on average."}, "notes": ["A learned potential took the relaxation's first steps, and DFT finished it. No distortion of lower symmetry was looked for, except any that an order of spins or orbitals brings, so the crystal may be unstable against one.", "The hull is built from a list of measured and predicted phases of these elements, in the same method. Most of those were relaxed by a learned potential and then loosely by DFT, which in a few left the potential's cell as it was.", "The energies of the metals with a U, and of O₂, F₂ and Cl₂, each have a shift that is fitted to measured formation enthalpies.", "A label such as Ce1 counts that element's sites, in the structure's order.", "The formation energy is relative to Ce's fitted energy, fcc Ir and solid Br₂.", "r²SCAN+U can choose the wrong magnetic order, or give one to a crystal that really has none."], "caution": "Some of these results are doubtful; see the notes after them.", "values": {"formation_energy_eV_per_atom": -1.807, "energy_above_hull_meV_per_atom": 5, "band_gap_eV": 0.0, "states_at_fermi_level_per_eV_per_atom": 0.16, "unenhanced_sommerfeld_coefficient_mJ_per_K2_per_mol_of_atoms": 0.37, "density_g_per_cm3": 5.55, "volume_Å3_per_atom": 34.49, "magnetic_order": "ferromagnetic", "kind_of_order_is_decided_in_this_method": false, "net_moment_μB_per_formula_unit": 6.0, "dimensions_of_bonding": 3, "is_polar": false, "nearest_neighbours_Å": {"Ce–Ir": 2.69, "Ce–Br": 3.04}, "neighbours": {"Ce1": "1 Ir at 2.69 Å, 5 Br (2 at 3.04, 2 at 3.12 and 1 at 3.28 Å) and 4 Ce (2 at 3.94 and 2 at 4.00 Å)", "Ce2": "2 Ir at 2.92 Å, 4 Br (1 at 3.08, 1 at 3.15 and 2 at 3.26 Å) and 5 Ce (1 at 3.92, 2 at 3.94 and 2 at 4.00 Å)", "Ir": "6 Ce (2 at 2.69 and 4 at 2.92 Å) [octahedron, angles 84 to 96°]", "Br1": "4 Ce at 3.26 Å", "Br2": "3 Ce (2 at 3.04 and 1 at 3.08 Å)", "Br3": "4 Ce (2 at 3.12, 1 at 3.15 and 1 at 3.28 Å)"}, "lowest_mixture_of_other_formulas": [{"formula": "Ce3IrBr3", "space_group": "I4_132", "share_of_atoms": 0.7, "formation_energy_eV_per_atom": -1.708, "structure_is_by_analogy": true}, {"formula": "CeBr2", "space_group": "P6_3/mmc", "share_of_atoms": 0.3, "formation_energy_eV_per_atom": -2.057, "structure_is_by_analogy": true}], "energy_above_that_mixture_meV_per_atom": 5}, "structure": {"cell": {"a": 18.79, "b": 4.333, "c": 8.787, "beta": 105.41}, "sites": [["Ce", "4i", 0.1484, 0, 0.0865], ["Ce", "4i", 0.4983, 0, 0.776], ["Ir", "2a", 0, 0, 0], ["Br", "2c", 0, 0, 0.5], ["Br", "4i", 0.3284, 0, 0.6621], ["Br", "4i", 0.3284, 0, 0.1517]], "relaxed_in": "r²SCAN+U (U = 1 eV on Ce)", "before_relaxation": {"source": "a calculated one from the Open Quantum Materials Database", "space_group": "C2/m", "cell": {"a": 19.27, "b": 4.167, "c": 8.845, "beta": 104.71}, "sites": [["Ce", "4i", 0.1549, 0, 0.0821], ["Ce", "4i", 0.4959, 0, 0.7784], ["Ir", "2a", 0, 0, 0], ["Br", "2c", 0, 0, 0.5], ["Br", "4i", 0.3276, 0, 0.6594], ["Br", "4i", 0.3299, 0, 0.1697]]}}, "notes_on_the_results": {"notes": ["The states at the Fermi level are averaged over about 0.1 eV. Its bands overlap so little that this average may be what gives it most of them, so they and the Sommerfeld coefficient are only rough.", "Through its 5 Br, Ce1 shares edges with 4 Ce, and corners with 5 Ce (Ce–Br–Ce 79 to 178°). Through its 4 Br, Ce2 shares an edge with 1 Ce, and corners with 9 Ce (Ce–Br–Ce 79 to 180°). That count leaves out Ir.", "Another structure of this formula, one from OQMD in space group C2/m too, with much the same sites but 2% smaller in volume, lies 6 meV per atom above the crystal.", "The magnetic order is undecided, since the lowest states are too close to rank with confidence.", "The magnetic order is in doubt, since the runs that ranked the orders may have filled the orbitals differently.", "Occupations of the f shells' natural orbitals, out of 1 for each spin, with U = 1 eV on Ce: Ce1, majority 0.99, 0.06, 0.04, 0.03, 0.01 × 3 and minority 0.02 × 3, 0.01 × 2, 0.00 × 2; Ce2, majority 0.99, 0.05, 0.03, 0.02 × 2, 0.01 × 2 and minority 0.02 × 2, 0.01 × 3, 0.00 × 2.", "The electrons with a U may settle in several states, and this is the lowest that a search found in this cell. The orbitals with a U have less symmetry than the starting structure, and the atoms were free to follow. The moment on Ce is the spin alone, without the orbital moment, which opposes the spin and is usually larger.", "Any gap is under 0.05 eV, as the valence and conduction bands touch or nearly do.", "Its bands and formation energy have no values with spin–orbit coupling, since the further runs for that didn't find the crystal's magnetic state again. Those runs have no gap, with the coupling or without it.", "The crystal comes out as a metal with its U, which suits insulators: a U favours moments, and an order of charges or orbitals that would open a gap can be missed.", "The calculation leaves out spin–orbit coupling, which would change its few states at the Fermi level."]}, "run_times": {"relaxation_and_ground_state": ["The learned potential PET-MAD, first guess at the structure, which DFT may not use (10 atoms): 12 s on 4 vCPUs (Intel Xeon).", "r²SCAN+U single point, 5 runs (10 atoms): from 83 s (15 k-points, spin-polarised, light settings) to 6.9 min (96 k-points, light settings) on 4 vCPUs (Intel Xeon), summing to 22 min.", "r²SCAN+U single point, 13 runs: from 59 s (10 atoms, 96 k-points, spin-polarised, light settings) to 32 min (20 atoms, 60 k-points, spin-polarised) on 16 vCPUs, summing to 89 min.", "r²SCAN+U single point (20 atoms, 144 k-points, spin-polarised): 75 min on 32 vCPUs (Intel Xeon).", "r²SCAN+U search for the lowest filling of the orbitals, 2 runs (10 atoms, 10 k-points, spin-polarised, light settings): 6.0 to 24 min each on 4 vCPUs (Intel Xeon).", "r²SCAN+U relaxation, with its SCF unconverged, 8 runs (spin-polarised): from 3.4 min (10 atoms, 135 k-points) to 25 min (20 atoms, 40 k-points) on 16 vCPUs, summing to 79 min.", "r²SCAN+U relaxation, 4 runs (spin-polarised): from 22 min (10 atoms, 135 k-points, 11 steps) to 74 min (10 atoms, 135 k-points, 13 steps) on 16 vCPUs, summing to 2.7 h.", "r²SCAN+U relaxation, 3 runs (spin-polarised): from 14 min (10 atoms, 288 k-points, 5 steps) to 25 min (10 atoms, 288 k-points, 2 steps) on 32 vCPUs, summing to 62 min.", "r²SCAN+U single point, with its SCF unconverged, 2 runs (spin-polarised): 2.7 min (10 atoms, 96 k-points, light settings) and 29 min (20 atoms, 144 k-points) on 16 vCPUs.", "r²SCAN+U single point with band energies, 5 runs (10 atoms, 288 k-points, spin-polarised): from 6.8 min (bands at 15 k-points) to 33 min (bands at 198 k-points) on 16 vCPUs, summing to 92 min.", "r²SCAN+U single point with density of states (10 atoms, 80 k-points, 640-point k-mesh for the density of states, spin-polarised): 11 min on 16 vCPUs (Intel Xeon).", "r²SCAN+U+SOC single point with density of states (10 atoms, 80 k-points, 640-point k-mesh for the density of states): 14 min on 32 vCPUs (Intel Xeon).", "r²SCAN+U+SOC single point with band energies (10 atoms, 80 k-points, bands at 20 k-points): 6.8 min on 16 vCPUs (AMD EPYC).", "Together these used 210 vCPU-hours."]}}